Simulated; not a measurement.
{"formula": "Cs3RbTl2F9", "space_group": "P-3m1", "property": "orbital make-up of the electronic states", "method": {"name": "r²SCAN, with Löwdin's projections of the states", "program": "our DFT code", "known_error": "In our tests on 61 crystals, our DFT code and VASP agreed within 0.05 eV on a centre and 1 point on a share nine times in ten, but another choice of orbitals often changes a share by 10 to 60% of itself, and typically moves a centre by 0.1 eV, or by 0.3 for an early metal's d and 0.7 for a metal's p."}, "notes": ["Our DFT code projects the states on free atoms' orbitals, made orthogonal by Löwdin's method, and our own script averages over energy, so counts and shares are approximate.", "A shell's centre is the mean energy of the middle 80% of its filled states, over all its element's atoms, and its marks are the means around their 10% and 90% points. Its count includes its share of the bonds, so a formally empty shell has one too.", "What a shell has below the lowest energy that is counted, as in the 2s bands of N, O and F, is left out, so its count can be short.", "Densities of states are of both spins, and are converged to about 5%, except beside narrow peaks and in dips. Those at the Fermi level are averaged over about 0.1 eV, so beside a steep edge they take in its tail.", "The empty d shells of Cs and Rb aren't projected on, though those of Ca, Sr and Ba are. So the other atoms' figures take in part of that weight, and can read up to about a fifth higher than they would beside one of those three.", "The rest of the states lies in shells that aren't named, such as most elements' outer s, or in no orbital, as between the atoms. Most metals' empty p shells aren't projected on, so their neighbours' counts and shares take in part of that weight.", "These states are calculated without spin–orbit coupling, which would split Cs 5p, Rb 4p and Tl 6p."], "caution": "The crystal's structure or ground state is in some doubt; see the notes after the results.", "values": {"filled_shells": {"Cs 5p": {"electrons_per_atom": 5.9, "centre_eV": -8.51, "lower_mark_eV": -8.7, "upper_mark_eV": -8.2}, "Rb 4p": {"electrons_per_atom": 5.9, "centre_eV": -10.13, "lower_mark_eV": -10.2, "upper_mark_eV": -9.1}, "Tl 6s": {"electrons_per_atom": 0.9, "centre_eV": -5.87, "lower_mark_eV": -8.2, "upper_mark_eV": -0.2}, "Tl 6p": {"electrons_per_atom": 0.6, "centre_eV": -5.7, "lower_mark_eV": -8.5, "upper_mark_eV": -3.8}, "F 2p": {"electrons_per_atom": 5.7, "centre_eV": -4.53, "lower_mark_eV": -6.4, "upper_mark_eV": -3.9}}, "states_at_the_fermi_level_per_eV_per_atom": 0.12, "mean_states_per_eV_per_atom_in_ranges_from_the_fermi_level": {"−1.5 to 0 eV": 0.044, "−0.3 to 0 eV": 0.1, "0 to 0.3 eV": 0.16, "0 to 1.5 eV": 0.12}, "shares_at_the_fermi_level_percent": {"Tl 6s": 52, "F 2p": 32, "Tl 6p": 4, "the rest": 12}, "states_at_the_fermi_level_per_eV_per_atom_of_its_element": {"Tl 6s": 0.46, "Tl 6p": 0.038, "F 2p": 0.064}}, "structure": {"cell": {"a": 6.722, "c": 8.262}, "sites": [["Cs", "1a", 0, 0, 0], ["Cs", "2d", "1/3", "2/3", 0.347], ["Rb", "1b", 0, 0, 0.5], ["Tl", "2d", "1/3", "2/3", 0.8493], ["F", "3e", 0.5, 0, 0], ["F", "6i", 0.1808, 0.8192, 0.6918]], "relaxed_in": "r²SCAN", "starting_structure": "a calculated one from the Alexandria database"}, "ground_state": {"method": "r²SCAN", "program": "our DFT code", "energy_above_hull_meV_per_atom": 66, "magnetic_order": "none"}, "notes_on_the_results": {"notes": ["Energies are from the Fermi level, and states are counted down to −12 eV, or −17 for Cs 5p, Rb 4p and Tl 6s. A shell may have gaps between its marks, so its centre is a mean and needn't be a level. Weight in a distant band can pull a mark far out, and the centre too.", "Within 1.5 eV of the Fermi level the density of states, per eV and atom and averaged over about 0.1 eV, is highest (0.21) at +1.00 eV. Unaveraged, it is under 0.002, as in a gap or a very light band, from about −3.51 to −0.91 eV.", "The remaining notes are on the crystal's structure and ground state.", "The ground state's Fermi level lies about 0.9 eV above a gap of about 2.6 eV, with 1 electron between them for every 15 atoms.", "In our runs, under 1% of the halogen-rich crystals that began from a measured structure were metals without moments. So the real crystal may distort, split its valences or take moments, and have a gap, though HSE06 seldom opened one in such a metal's own structure."]}, "run_times": {"this_property": ["Our DFT code, r²SCAN single point with density of states (15 atoms, 180 k-points, 968-point k-mesh for the density of states): 27 s on 16 vCPUs (Intel Xeon)."]}}